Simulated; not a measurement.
{"formula": "InBi2", "space_group": "P6/mmm", "property": "relaxed structure and formation energy", "method": {"name": "r²SCAN+rVV10", "program": "dft"}, "notes": ["A learned potential took the relaxation's first steps, and DFT finished it. No distortion of lower symmetry was looked for, except any that an order of spins or orbitals brings, so the crystal may be unstable against one.", "The values with spin–orbit coupling rest on a further run, with no atom moved. All the others leave it out.", "The hull is built from a list of measured and predicted phases of these elements, in the same method. Most of those were relaxed by a learned potential and then loosely by DFT, which in a few left the potential's cell as it was.", "Without spin–orbit coupling, which lowers free atoms of Tl, Pb, Bi and Po, the cohesive energy is too high.", "The states at the Fermi level are averaged over about 0.1 eV.", "The formation energy is relative to fcc In and rhombohedral Bi.", "Our list of phases has no other structure of this formula, so none was compared."], "values": {"formation_energy_eV_per_atom": 0.075, "energy_above_hull_meV_per_atom": 101, "cohesive_energy_eV_per_atom": 2.51, "band_gap_eV": 0.0, "states_at_fermi_level_per_eV_per_atom": 0.47, "unenhanced_sommerfeld_coefficient_mJ_per_K2_per_mol_of_atoms": 1.11, "density_g_per_cm3": 9.67, "volume_Å3_per_atom": 30.49, "magnetic_order": "none", "formation_energy_with_spin_orbit_eV_per_atom": 0.08, "band_gap_with_spin_orbit_eV": 0.0, "states_at_fermi_level_with_spin_orbit_per_eV_per_atom": 0.52, "dimensions_of_bonding": 3, "is_polar": false, "nearest_neighbours_Å": {"Bi–Bi": 3.26, "In–In": 3.32}, "neighbours": {"In": "2 In at 3.32 Å (180° apart) and 12 Bi at 3.66 Å", "Bi": "5 Bi (3 at 3.26 and 2 at 3.32 Å) and 6 In at 3.66 Å"}, "lowest_mixture_of_other_formulas": [{"formula": "InBi", "space_group": "F-43m", "share_of_atoms": 0.667, "formation_energy_eV_per_atom": -0.04, "structure_is_from": "the Materials Project"}, {"formula": "Bi", "share_of_atoms": 0.333}], "energy_above_that_mixture_meV_per_atom": 101}, "structure": {"cell": {"a": 5.642, "c": 3.319}, "sites": [["In", "1a", 0, 0, 0], ["Bi", "2d", "1/3", "2/3", 0.5]], "relaxed_in": "r²SCAN+rVV10", "before_relaxation": {"source": "a calculated one from the Alexandria database", "space_group": "P6/mmm", "cell": {"a": 5.675, "c": 3.396}, "sites": [["In", "1a", 0, 0, 0], ["Bi", "2d", "1/3", "2/3", 0.5]]}}, "notes_on_the_results": {"notes": ["The InBi in the mixture lies 13 meV per atom below a measured form, which is in space group P4/nmm (COD 9008957).", "The relaxed crystal is itself among the listed phases, one built by analogy with a form of TlBi₂.", "No moments survive from a start with parallel spins."], "on_the_method": {"known_error": "On compounds with a large volume per atom in our tests, it missed measured formation enthalpies by 0.06 eV per atom and volumes by 1.7% on average. Its competing phases and elements may have used any of our builds. Put on one zero, their energies agreed within 0.13 meV per atom in nine of ten, but about one magnetic run in fifty ended in another state."}}, "run_times": {"relaxation_and_ground_state": ["The learned potential PET-MAD, first guess at the structure, which DFT may not use (3 atoms): 16 s on 4 vCPUs (AMD EPYC).", "r²SCAN+rVV10 single point, 3 runs (3 atoms): from 7 s (396 k-points, light settings) to 12 s (112 k-points, spin-polarised) on 4 vCPUs (Intel Xeon), summing to 28 s.", "r²SCAN+rVV10 relaxation (3 atoms, 539 k-points, 8 steps): 16 s on 4 vCPUs (Intel Xeon).", "r²SCAN+rVV10 relaxation (3 atoms, 2,880 k-points, 5 steps): 8 s on 16 vCPUs (AMD EPYC).", "r²SCAN+rVV10 single point with band energies (3 atoms, 588 k-points, bands at 209 k-points): 12 s on 4 vCPUs (Intel Xeon).", "r²SCAN+rVV10 single point with density of states (3 atoms, 1,700 k-points): 14 s on 4 vCPUs (Intel Xeon).", "r²SCAN+rVV10+SOC single point with density of states (3 atoms, 1,700 k-points): 22 s on 16 vCPUs (Intel Xeon).", "Together these used 14 vCPU-minutes."]}}